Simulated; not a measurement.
{"formula": "In2SnS4", "space_group": "Pnma", "property": "electric field gradients and quadrupole couplings", "method": {"name": "r²SCAN", "program": "dft", "known_error": "In our tests on 74 crystals, 83 quadrupole couplings of various elements lay typically 10% from the measured ones, and within 25% four times in five, though small ones can be far off."}, "notes": ["The gradients are for atoms at rest. Vzz is the tensor's principal value of largest size. A coupling is the size of eQVzz/h, for the isotope's tabulated quadrupole moment Q (Stone, IAEA, INDC(NDS)-0833, 2021). A site's number counts its element's sites in the structure's order.", "Spin–orbit coupling is left out, which can move the gradients at and beside In and Sn. In our tests it moved some heavy elements' by next to nothing, and Bi's in Bi₂Se₃ by over half."], "caution": "Some of these results are doubtful; see the notes after them.", "values": {"sites": {"In1": {"Vzz_1e21_V_per_m2": -2.82, "asymmetry": 0.65, "Vzz_axis": "along b", "isotope": "115In", "quadrupole_coupling_size_MHz": 52.6, "highest_NQR_line_MHz": 8.47}, "In2": {"Vzz_1e21_V_per_m2": -6.66, "asymmetry": 0.6, "Vzz_axis": "at 13° to its shortest bond (to S)", "isotope": "115In", "quadrupole_coupling_size_MHz": 124, "highest_NQR_line_MHz": 20.1}, "Sn": {"Vzz_1e21_V_per_m2": -11.7, "asymmetry": 0.83}, "S1": {"Vzz_1e21_V_per_m2": 6.15, "asymmetry": 0.83, "isotope": "33S", "quadrupole_coupling_size_MHz": 10.3, "highest_NQR_line_MHz": 5.73}, "S2": {"Vzz_1e21_V_per_m2": -8.94, "asymmetry": 0.19, "isotope": "33S", "quadrupole_coupling_size_MHz": 15.0, "highest_NQR_line_MHz": 7.55}, "S3": {"Vzz_1e21_V_per_m2": -3.95, "asymmetry": 0.13, "isotope": "33S", "quadrupole_coupling_size_MHz": 6.63, "highest_NQR_line_MHz": 3.32}, "S4": {"Vzz_1e21_V_per_m2": 5.56, "asymmetry": 0.17, "isotope": "33S", "quadrupole_coupling_size_MHz": 9.32, "highest_NQR_line_MHz": 4.68}}}, "structure": {"cell": {"a": 12.535, "b": 3.943, "c": 13.19}, "sites": [["In", "4c", 0.0683, 0.25, 0.0996], ["In", "4c", 0.1119, 0.25, 0.6305], ["Sn", "4c", 0.2945, 0.25, 0.8648], ["S", "4c", 0.0882, 0.25, 0.444], ["S", "4c", 0.2738, 0.25, 0.1769], ["S", "4c", 0.3802, 0.25, 0.4801], ["S", "4c", 0.4663, 0.25, 0.736]], "relaxed_in": "r²SCAN", "starting_structure": "a guess, made by putting other elements into another crystal's structure, and relaxing or resizing it with learned potentials"}, "ground_state": {"method": "r²SCAN", "program": "dft", "energy_above_hull_meV_per_atom": 22, "magnetic_order": "none"}, "notes_on_the_results": {"notes": ["By Löwdin's projections, In1's p orbital along the axis of Vzz holds 0.52 electrons, and the two across it 0.51 each on average; In2's p orbital along the axis of Vzz holds 0.54 electrons, and the two across it 0.49 each on average. These counts move charge from anions to cations, so they compare only between sites with like neighbours, and to about 0.03 electron. In our tests an imbalance of under 0.2 electron followed the gradient poorly.", "Where the asymmetry is near 1, Vzz's sign and axis say little.", "The remaining notes are on the crystal's structure and ground state.", "At its size, the gap in r²SCAN is typically 20 to 40% too narrow, by our tests, and can be under half the real one."]}, "run_times": {"this_property": ["r²SCAN single point with electric field gradients (28 atoms, 56 k-points): 15 s on 16 vCPUs (AMD EPYC).", "r²SCAN single point (28 atoms, 56 k-points): 22 s on 16 vCPUs (AMD EPYC).", "Together these used 9.9 vCPU-minutes."]}}